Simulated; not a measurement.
{"formula": "Sr3ErRhO6", "space_group": "R-3c", "property": "infrared spectrum", "method": {"name": "r²SCAN, from the harmonic vibrations at Γ and the Born charges", "program": "our DFT code", "known_error": "In our tests of r²SCAN on 200 measured infrared and Raman lines of 41 crystals, half of the frequencies were within 1.6% and nine in ten within 7%, soft ones worst, but no intensity was compared with a measurement; none of those tests used our PAW files with 4f in the core."}, "notes": ["By symmetry, the optical modes are 4A1g + 10Eg, seen in Raman spectra alone; 6A2u + 11Eu, seen in infrared spectra alone; and 5A1u + 6A2g, seen in neither.", "Only a few kinds of bond are examined in naming a mode's motion, so it may also stretch others.", "The lines are at their harmonic, transverse frequencies. Stability away from Γ wasn't calculated. Intensities are areas, averaged over directions and for a mole of the formula as it's written. A relative one has the largest as 100, and is null where symmetry forbids the line. Brackets give the direction of the field that is absorbed. Only the main shares of the kinetic energy are given.", "The remaining notes are on the crystal's structure and ground state.", "Er is calculated as trivalent, with its 4f electrons held in the core, so their moment and levels are left out. Its PAW file is pslibrary's, regenerated with an added f projector that was set by agreement with VASP.", "The gap in r²SCAN is usually too narrow, but the 4f levels that are left out, above all Pr's and Tb's, can really lie inside a wide gap, and make the real one narrower still."], "caution": "Some of these results are doubtful; see the notes after them.", "structure": {"cell": {"a": 9.762, "c": 11.264}, "sites": [["Sr", "18e", 0.3694, 0, 0.25], ["Er", "6a", 0, 0, 0.25], ["Rh", "6b", 0, 0, 0], ["O", "36f", 0.022, 0.1778, 0.3863]], "relaxed_in": "r²SCAN", "starting_structure": "a calculated one from the Materials Project"}, "values": {"infrared_active_lines": 17, "strongest_line_cm-1": 401, "its_intensity_km_per_mol": 1314, "total_intensity_km_per_mol": 6384, "highest_polar_longitudinal_frequency_cm-1": 604, "lines": [{"frequency_cm-1": 96, "symmetry": "Eg", "relative_intensity": null, "raman_active": true, "kinetic_energy": "Er 63%, Sr 29%"}, {"frequency_cm-1": 112, "symmetry": "A2g", "relative_intensity": null, "raman_active": false, "kinetic_energy": "Sr 76%, Er 23%"}, {"frequency_cm-1": 113, "symmetry": "A2u (∥ c)", "relative_intensity": 0, "raman_active": false, "kinetic_energy": "Sr 76%, Er 22%"}, {"frequency_cm-1": 120, "symmetry": "Eg", "relative_intensity": null, "raman_active": true, "kinetic_energy": "Sr 89%"}, {"frequency_cm-1": 123, "symmetry": "A1g", "relative_intensity": null, "raman_active": true, "kinetic_energy": "Sr 99%"}, {"frequency_cm-1": 125, "symmetry": "Eu (⊥ c)", "relative_intensity": 0, "raman_active": false, "kinetic_energy": "Sr 96%"}, {"frequency_cm-1": 132, "symmetry": "A2u (∥ c)", "relative_intensity": 3, "raman_active": false, "kinetic_energy": "Sr 76%"}, {"frequency_cm-1": 142, "symmetry": "A2g", "relative_intensity": null, "raman_active": false, "kinetic_energy": "Sr 69%, Er 26%"}, {"frequency_cm-1": 146, "symmetry": "Eu (⊥ c)", "relative_intensity": 0, "raman_active": false, "kinetic_energy": "Rh 43%, Sr 31%, O 19%"}, {"frequency_cm-1": 155, "symmetry": "Eg", "relative_intensity": null, "raman_active": true, "kinetic_energy": "Sr 94%"}, {"frequency_cm-1": 161, "symmetry": "Eu (⊥ c)", "relative_intensity": 8, "raman_active": false, "kinetic_energy": "Er 43%, Sr 32%, Rh 15%"}, {"frequency_cm-1": 170, "symmetry": "Eu (⊥ c)", "relative_intensity": 55, "raman_active": false, "kinetic_energy": "Sr 44%, Rh 38%, O 18%"}, {"frequency_cm-1": 170, "symmetry": "A1u", "relative_intensity": null, "raman_active": false, "kinetic_energy": "Sr 96%"}, {"frequency_cm-1": 186, "symmetry": "A2g", "relative_intensity": null, "raman_active": false, "kinetic_energy": "O 41%, Er 32%, Sr 27%"}, {"frequency_cm-1": 189, "symmetry": "Eu (⊥ c)", "relative_intensity": 23, "raman_active": false, "kinetic_energy": "Sr 53%, Rh 21%, Er 16%"}, {"frequency_cm-1": 201, "symmetry": "Eg", "relative_intensity": null, "raman_active": true, "kinetic_energy": "Sr 86%"}, {"frequency_cm-1": 212, "symmetry": "A2g", "relative_intensity": null, "raman_active": false, "kinetic_energy": "O 64%, Sr 27%"}, {"frequency_cm-1": 218, "symmetry": "A1g", "relative_intensity": null, "raman_active": true, "kinetic_energy": "O 99%"}, {"frequency_cm-1": 226, "symmetry": "A2u (∥ c)", "relative_intensity": 62, "raman_active": false, "kinetic_energy": "Er 34%, Rh 33%, O 29%"}, {"frequency_cm-1": 228, "symmetry": "A1u", "relative_intensity": null, "raman_active": false, "kinetic_energy": "Rh 74%, O 22%"}, {"frequency_cm-1": 248, "symmetry": "A2u (∥ c)", "relative_intensity": 4, "raman_active": false, "kinetic_energy": "O 93%"}, {"frequency_cm-1": 264, "symmetry": "Eg", "relative_intensity": null, "raman_active": true, "kinetic_energy": "O 96%"}, {"frequency_cm-1": 287, "symmetry": "A1u", "relative_intensity": null, "raman_active": false, "kinetic_energy": "O 96%"}, {"frequency_cm-1": 310, "symmetry": "Eu (⊥ c)", "relative_intensity": 7, "raman_active": false, "kinetic_energy": "O 88%"}, {"frequency_cm-1": 318, "symmetry": "Eg", "relative_intensity": null, "raman_active": true, "kinetic_energy": "O 91%"}, {"frequency_cm-1": 351, "symmetry": "Eu (⊥ c)", "relative_intensity": 14, "raman_active": false, "kinetic_energy": "O 87%"}, {"frequency_cm-1": 371, "symmetry": "Eg", "relative_intensity": null, "raman_active": true, "kinetic_energy": "O 96%"}, {"frequency_cm-1": 382, "symmetry": "Eu (⊥ c)", "relative_intensity": 0, "raman_active": false, "kinetic_energy": "O 90%"}, {"frequency_cm-1": 387, "symmetry": "Eg", "relative_intensity": null, "raman_active": true, "kinetic_energy": "O 99%"}, {"frequency_cm-1": 388, "symmetry": "A2g", "relative_intensity": null, "raman_active": false, "kinetic_energy": "O 90%"}, {"frequency_cm-1": 401, "symmetry": "A2u (∥ c)", "relative_intensity": 100, "raman_active": false, "kinetic_energy": "O 76%, Rh 22%"}, {"frequency_cm-1": 414, "symmetry": "Eu (⊥ c)", "relative_intensity": 15, "raman_active": false, "kinetic_energy": "O 97%"}, {"frequency_cm-1": 460, "symmetry": "A2u (∥ c)", "relative_intensity": 37, "raman_active": false, "kinetic_energy": "O 83%", "motion": "stretches Rh–O"}, {"frequency_cm-1": 488, "symmetry": "A1g", "relative_intensity": null, "raman_active": true, "kinetic_energy": "O 100%"}, {"frequency_cm-1": 490, "symmetry": "A1u", "relative_intensity": null, "raman_active": false, "kinetic_energy": "O 80%, Rh 20%", "motion": "stretches Rh–O"}, {"frequency_cm-1": 493, "symmetry": "Eu (⊥ c)", "relative_intensity": 95, "raman_active": false, "kinetic_energy": "O 80%, Rh 19%", "motion": "stretches Rh–O"}, {"frequency_cm-1": 524, "symmetry": "Eg", "relative_intensity": null, "raman_active": true, "kinetic_energy": "O 100%", "motion": "stretches Rh–O"}, {"frequency_cm-1": 531, "symmetry": "Eu (⊥ c)", "relative_intensity": 61, "raman_active": false, "kinetic_energy": "O 86%", "motion": "stretches Rh–O"}, {"frequency_cm-1": 539, "symmetry": "A1u", "relative_intensity": null, "raman_active": false, "kinetic_energy": "O 100%"}, {"frequency_cm-1": 544, "symmetry": "Eg", "relative_intensity": null, "raman_active": true, "kinetic_energy": "O 99%", "motion": "stretches Rh–O"}, {"frequency_cm-1": 557, "symmetry": "A2g", "relative_intensity": null, "raman_active": false, "kinetic_energy": "O 100%", "motion": "stretches Rh–O"}, {"frequency_cm-1": 587, "symmetry": "A1g", "relative_intensity": null, "raman_active": true, "kinetic_energy": "O 100%", "motion": "stretches Rh–O"}]}, "ground_state": {"method": "r²SCAN", "program": "our DFT code", "energy_above_hull_meV_per_atom": 0, "magnetic_order_without_4f_moments": "none"}, "notes_on_the_results": {"notes": ["The second strongest line, at 493 cm⁻¹, is 95% as strong as the strongest, so a small error could make them change places.", "The Born charges, as means over directions and each element's atoms, are 2.63 for Sr, 3.47 for Er, 1.42 for Rh and −2.13 for O. A line's dipole needn't follow from the mean Born charges, since their principal values run from 2.18 to 6.05 for Er and from −2.88 to −1.48 for O."]}, "run_times": {"this_property": ["Our DFT code, r²SCAN DFPT Γ-point phonons, permittivity and Born charges with their ground state (22 atoms, 54 k-points, 96-point k-mesh for the field's response in a reduced basis): 7.3 min on 16 vCPUs (AMD EPYC)."]}}